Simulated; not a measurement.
{"formula": "AuInS", "space_group": "P2_1/c", "property": "lattice thermal conductivity", "of": {"temperature_K": 600}, "method": {"name": "the phonons' Boltzmann equation with three-phonon, four-phonon and isotope scattering, and wave-like tunnelling between branches, on forces from r²SCAN", "program": "The DFT code, phono3py 4.13 and FourPhonon 1.3, with our own scripts for the force constants", "known_error": "In our test of r²SCAN near 300 K on 44 crystals that are bonded in three dimensions, it lay typically 13% above single crystals' measured values and 50% above polycrystals', and one in ten was off by a factor of 2."}, "notes": ["The crystal is taken as perfectly ordered, and any mixing of its elements on one kind of site, as in a solid solution, would usually lower the conductivity, and greatly if their masses differ widely.", "The conductivity is a mean over directions, for the perfect lattice as it is at 0 K, whether or not that survives to this temperature.", "The force constants were fitted to the forces in 118 randomly displaced supercells, with Born charges found by perturbation theory with r²SCAN.", "The strongest bonds set the cubic forces' share, which says little of a loosely held atom.", "The carriers' medians are weighted by the heat that each mode carries, and that of the free path needn't be the product of the other two. These medians follow whichever modes still carry the heat, so more scattering can raise them.", "The carriers' speed along a direction is only its part that way, and the figures that name no direction are of the mean.", "Branches are counted from the lowest at each wavevector.", "The phonons' mesh has 729 wavevectors, and a listed mode's share of the heat is that of all its equivalent wavevectors together. The modes nearest Γ also stand for the longer waves that the mesh misses, so their shares, and those of the lowest frequencies, depend on the mesh. The four-phonon rates are sampled at random, so the lifetime and share of a mode that is scattered mostly that way can be far off.", "Tunnelling between branches is in the conductivity, and is left out of the shares of the heat and of the medians.", "Wavevectors q are in the reciprocal axes of the conventional cell.", "The values leave out spin–orbit coupling.", "The remaining notes are on the crystal's structure and ground state.", "The gap in r²SCAN is typically 20 to 30% too narrow, by our tests."], "caution": "Some of these results are doubtful; see the notes after them.", "values": {"conductivity_W_per_m_K": 3.4, "conductivity_by_axis_W_per_m_K": {"a": 4.6, "b": 4.1, "c": 2.0}, "principal_conductivities_W_per_m_K": [1.6, 4.1, 4.6], "isotopically_pure_conductivity_W_per_m_K": 3.4, "conductivity_in_100_nm_grains_W_per_m_K": 2.2, "conductivity_by_axis_within_one_100_nm_grain_W_per_m_K": {"a": 3.0, "b": 2.8, "c": 1.2}, "frequency_below_which_heat_is_carried_in_100_nm_grains_cm-1": {"50%": 39, "90%": 97}, "percent_of_heat_by_the_lowest_three_branches_in_100_nm_grains": 54, "lattice_thermal_diffusivity_mm2_per_s": 2.0, "isochoric_heat_capacity_MJ_per_m3_K": 1.76, "heat_carriers": {"median_free_path_nm": 45, "median_speed_km_per_s": 1.6, "median_lifetime_ps": 24, "percent_of_heat_capacity_that_carries_half_the_heat": 1.1}, "heat_carriers_along_the_best_direction": {"median_speed_km_per_s": 1.4, "median_lifetime_ps": 22, "percent_of_heat_capacity_that_carries_half_the_heat": 0.73}, "heat_carriers_along_the_worst_direction": {"median_speed_km_per_s": 0.95, "median_lifetime_ps": 43, "percent_of_heat_capacity_that_carries_half_the_heat": 0.26}, "frequency_below_which_heat_is_carried_cm-1": {"50%": 31, "90%": 83}, "percent_of_heat_by_frequency_cm-1": {"0 to 20": 27, "20 to 40": 40, "40 to 60": 19, "60 to 80": 4, "80 to 100": 5, "100 to 120": 2, "over 120": 4}, "percent_of_heat_by_branch": {"1": 21, "2": 32, "3": 15, "4": 7, "5": 5, "6": 3, "7 to 36": 17}, "modes_that_carry_the_most_heat": [{"branch": 2, "at": "q = (0, 0, 1/9)", "equivalent_wavevectors": 2, "frequency_cm-1": 7, "speed_km_per_s": 1.9, "lifetime_ps": 600, "percent_of_heat": 4.7}, {"branch": 3, "at": "q = (0, 1/9, 1/9)", "equivalent_wavevectors": 4, "frequency_cm-1": 27, "speed_km_per_s": 3.8, "lifetime_ps": 40, "percent_of_heat": 2.2}, {"branch": 2, "at": "q = (1/9, 1/9, 0)", "equivalent_wavevectors": 4, "frequency_cm-1": 19, "speed_km_per_s": 2.2, "lifetime_ps": 110, "percent_of_heat": 2.1}, {"branch": 3, "at": "q = (0, 1/9, 0)", "equivalent_wavevectors": 2, "frequency_cm-1": 25, "speed_km_per_s": 4.2, "lifetime_ps": 51, "percent_of_heat": 2.1}, {"branch": 2, "at": "q = (1/9, 1/9, −1/9)", "equivalent_wavevectors": 4, "frequency_cm-1": 18, "speed_km_per_s": 2.2, "lifetime_ps": 110, "percent_of_heat": 2.0}, {"branch": 3, "at": "q = (1/9, 0, −1/9)", "equivalent_wavevectors": 2, "frequency_cm-1": 26, "speed_km_per_s": 4.5, "lifetime_ps": 35, "percent_of_heat": 1.6}, {"branch": 1, "at": "q = (1/9, 0, −1/9)", "equivalent_wavevectors": 2, "frequency_cm-1": 10, "speed_km_per_s": 1.6, "lifetime_ps": 220, "percent_of_heat": 1.4}, {"branch": 3, "at": "q = (0, 0, 1/9)", "equivalent_wavevectors": 2, "frequency_cm-1": 12, "speed_km_per_s": 2.1, "lifetime_ps": 140, "percent_of_heat": 1.3}], "heat_capacity_weighted_anharmonic_linewidth_percent_of_frequency": 2.3, "cubic_forces_at_classical_thermal_displacements_percent_of_harmonic": 28, "four_phonon_percent_of_heat_carrying_phonons_scattering": 17, "tunnelling_percent_of_conductivity": 3}, "structure": {"cell": {"a": 6.608, "b": 6.419, "c": 7.206, "beta": 114.58}, "sites": [["Au", "4e", 0.2342, 0.2417, 0.2561], ["In", "4e", 0.3674, 0.6139, 0.1963], ["S", "4e", 0.1397, 0.6263, 0.8017]], "relaxed_in": "r²SCAN", "starting_structure": "a calculated one from the Alexandria database"}, "ground_state": {"method": "r²SCAN", "program": "dft", "energy_above_hull_meV_per_atom": 42, "magnetic_order": "none"}, "notes_on_the_results": {"notes": ["The direction of the lowest principal value lies 3° from the normal to a and b.", "The conductivity would be 21% higher without four-phonon scattering, and 1% lower in the relaxation-time approximation.", "Our own correction for the longest sound waves, which phono3py's mesh samples poorly, gives 11% of the conductivity.", "The grains' walls are taken to scatter every phonon. The conductivity in grains includes 0.12 W/(m K) of tunnelling, which was calculated again with the walls' scattering added to the modes' widths. The values by axis within one grain include tunnelling.", "Tunnelling isn't calculated again for the mean values without four-phonon scattering and with one isotope of each element, but is held at 0.11 W/(m K).", "By the fitted force constants, the lowest optical mode at Γ is 30 cm⁻¹, moving the atoms mostly along b, with 67% of its kinetic energy on Au and 26% on In; and the lowest mode of the waves that double the cell, at q = (0, 0, 1/2), is 24 cm⁻¹, moving the atoms mostly along b, with 64% of its kinetic energy on Au and 29% on In. Under 40 cm⁻¹ the fit can be off by tens of cm⁻¹, and can hide a weak instability. A mode can be low because its atoms are heavy, so these shares needn't show which atom is held most loosely.", "A separate calculation of its harmonic spectrum, by frozen waves, found no imaginary mode at its own wavevectors."]}, "run_times": {"this_property": ["Drawing of randomly displaced supercells: 1 s on 4 vCPUs (AMD EPYC).", "r²SCAN single point, 102 runs: from 7 s (48 atoms, 6 k-points) to 37 s (60 atoms, 16 k-points) on 16 vCPUs, summing to 24 min.", "r²SCAN single point, 20 runs (36 atoms): from 20 s (2×2×2 k-mesh) to 27 s (9 k-points) on 4 vCPUs (AMD EPYC), summing to 8.2 min.", "r²SCAN DFPT permittivity and Born charges with their ground state (12 atoms, 90 k-points, 7×7×7 k-mesh for the density and further k-points of its own for the field's response): 1.8 min on 16 vCPUs (AMD EPYC).", "phono3py and FourPhonon, phonon Boltzmann transport with three-phonon scattering and randomly sampled four-phonon processes, after a fit of force constants to given forces (12 atoms, 729 three-phonon q-points): 7.1 min on 16 vCPUs (Intel Xeon).", "Together these used 9.2 vCPU-hours."]}}